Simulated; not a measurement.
{"formula": "EuAg3P2S8", "space_group": "C2/c", "property": "electric field gradients and quadrupole couplings", "method": {"name": "r²SCAN", "program": "dft", "known_error": "In our tests on 74 crystals, none a known magnet or with a U, 83 quadrupole couplings lay typically 10% from the measured ones, but small ones can be far off, and in four salts with nearly degenerate d orbitals Fe's Mössbauer splittings were mostly 1.6 to 3 times too large."}, "notes": ["The gradients are for atoms at rest. Vzz is the tensor's principal value of largest size. A coupling is the size of eQVzz/h, for the isotope's tabulated quadrupole moment Q (Stone, IAEA, INDC(NDS)-0833, 2021). A site's number counts its element's sites in the structure's order.", "Spin–orbit coupling is left out, which can move the gradients at and beside Eu. In our tests it moved some heavy elements' by next to nothing, and Bi's in Bi₂Se₃ by over half.", "The gradients are those of the magnetic state, whose order, uneven filling of the orbitals or slight distortion can give a site a gradient or an asymmetry that the structure's symmetry forbids. Where it makes a site's atoms differ, the largest is given. An NQR line leaves out the hyperfine field of that order, which would split it.", "The remaining notes are on the crystal's structure and ground state.", "r²SCAN can make the volume of a compound of divalent Eu 5% too small.", "r²SCAN can choose the wrong magnetic order in a metal."], "caution": "Some of these results are doubtful; see the notes after them.", "structure": {"cell": {"a": 16.925, "b": 9.411, "c": 9.568, "beta": 123.32}, "sites": [["Ag", "4e", 0, 0.072, 0.25], ["Ag", "8f", 0.1487, 0.1094, 0.7649], ["Eu", "4e", 0, 0.4637, 0.25], ["P", "8f", 0.0995, 0.2527, 0.0673], ["S", "8f", 0.0407, 0.315, 0.5784], ["S", "8f", 0.1261, 0.0518, 0.0168], ["S", "8f", 0.138, 0.2489, 0.31], ["S", "8f", 0.1725, 0.4013, 0.0282]], "relaxed_in": "r²SCAN", "starting_structure": "a guess, made by putting other elements into another crystal's structure, and relaxing or resizing it with learned potentials"}, "values": {"sites": {"Ag1": {"Vzz_1e21_V_per_m2": 5.1, "asymmetry": 0.86}, "Ag2": {"Vzz_1e21_V_per_m2": 5.62, "asymmetry": 0.87}, "Eu": {"Vzz_1e21_V_per_m2": null}, "P": {"Vzz_1e21_V_per_m2": 0.96, "asymmetry": 0.77}, "S1": {"Vzz_1e21_V_per_m2": 16.9, "asymmetry": 0.31, "Vzz_axis": "towards a neighbouring P", "isotope": "33S", "quadrupole_coupling_size_MHz": 28.3, "highest_NQR_line_MHz": 14.4}, "S2": {"Vzz_1e21_V_per_m2": 16.0, "asymmetry": 0.67, "Vzz_axis": "towards a neighbouring P", "isotope": "33S", "quadrupole_coupling_size_MHz": 26.9, "highest_NQR_line_MHz": 14.4}, "S3": {"Vzz_1e21_V_per_m2": 16.0, "asymmetry": 0.47, "Vzz_axis": "towards a neighbouring P", "isotope": "33S", "quadrupole_coupling_size_MHz": 26.9, "highest_NQR_line_MHz": 13.9}, "S4": {"Vzz_1e21_V_per_m2": 17.7, "asymmetry": 0.4, "Vzz_axis": "towards a neighbouring P", "isotope": "33S", "quadrupole_coupling_size_MHz": 29.7, "highest_NQR_line_MHz": 15.2}}}, "ground_state": {"method": "r²SCAN", "program": "dft", "energy_above_hull_meV_per_atom": 2, "magnetic_order": "ferromagnetic", "kind_of_order_is_decided_in_this_method": false}, "notes_on_the_results": {"notes": ["In 10²¹ V/m², Vzz comes out as +5.24 (asymmetry 0.08) at Eu. That isn't given as a value, since the f shell isn't half full, and this calculation can't be relied on for which of its orbitals are filled.", "By Löwdin's projections, S1's p orbital along the axis of Vzz holds 1.21 electrons, and the two across it 1.70 each on average; S3's p orbital along the axis of Vzz holds 1.19 electrons, and the two across it 1.69 each on average; S4's p orbital along the axis of Vzz holds 1.18 electrons, and the two across it 1.71 each on average. These counts move charge from anions to cations, so they compare only between sites with like neighbours, and to about 0.03 electron. In our tests such counts followed large changes of a gradient, but not always those of about 10%.", "At Ag1, Ag2 and P, a coarser mesh of k-points may change the gradient by up to a quarter, or by 0.04 × 10²¹ V/m² where it is small.", "Where the asymmetry is near 1, Vzz's sign and axis say little.", "The remaining notes are on the crystal's structure and ground state.", "The magnetic order is undecided, since the lowest states are too close to rank with confidence.", "The ground state's Fermi level lies about 0.2 eV below a gap of about 2.3 eV, with 2 holes between them for every 28 atoms. r²SCAN puts europium's filled 4f states too high, which often closes a gap, and then makes its magnetic order unreliable. In that functional the crystal's electrons nearly fill whole bands, so the real one may well be a semiconductor."]}, "run_times": {"this_property": ["r²SCAN single point with electric field gradients, 2 runs (28 atoms, spin-polarised): 60 s (108 k-points) and 4.2 min (180 k-points) on 16 vCPUs.", "r²SCAN single point (28 atoms, 6×6×6 k-mesh, spin-polarised): 11 min on 16 vCPUs (Intel Xeon).", "Together these used 4.3 vCPU-hours."]}}